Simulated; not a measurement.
{"series": "Permittivity and gap: perovskite SrTiO₃ with n times 1 Hf for Ti, in the lowest arrangement found, stress-free", "what_changes": "the share", "about": "These values are gathered from the members' own records, and the series may have further members that aren't given here. A pair of members is compared in the methods that have both. The methods disagree on it if two put it in opposite orders, each by more than any stated margin, and it's otherwise too close to tell if one is within that margin. Signs are counted likewise. A percentage is null where the mean size is within the margin. Agreement between methods doesn't show that they're right.", "quantities": [{"quantity": "1000 over the mean static permittivity", "methods_and_checks": [{"for": ["n = 0"], "about": "DFT in VASP at 0 K, in small ordered cells, from structures that the learned potential PET-MAD proposed. Each functional has its own relaxations. A ferroelectric cell's permittivity is that of one frozen domain. So a dopant or strain that makes it more polar can lower it here, and yet raise it at room temperature, by bringing the Curie point nearer. No such permittivity has a check against measurements. Of the checks against measurements that bear on such cells, r²SCAN+rVV10 passed 2 and missed 2, as the members' records say. Undoped SrTiO₃ is slightly ferroelectric here in r²SCAN+rVV10 and PBEsol, but not in the LDA, so a change that undoes this can raise its permittivity. The real crystal isn't polar even when cold, because of its ions' quantum motion, which is left out here."}, {"for": ["n = 1 in 8 formula units, Sr₈Ti₇HfO₂₄", "n = 1 in 4 formula units, Sr₄Ti₃HfO₁₂"], "about": "DFT in VASP at 0 K, in small ordered cells, from structures that the learned potential PET-MAD proposed. Each functional has its own relaxations. A ferroelectric cell's permittivity is that of one frozen domain. So a dopant or strain that makes it more polar can lower it here, and yet raise it at room temperature, by bringing the Curie point nearer. No such permittivity has a check against measurements. Of the checks against measurements that bear on such cells, r²SCAN+rVV10 passed 2 and missed 3, as the members' records say. It missed the check of changes with doping and alloying. A doped cell is one arrangement in one shape of cell, either of which can decide the sign of a change. Undoped SrTiO₃ is slightly ferroelectric here in r²SCAN+rVV10 and PBEsol, but not in the LDA, so a change that undoes this can raise its permittivity. The real crystal isn't polar even when cold, because of its ions' quantum motion, which is left out here."}], "members": [{"member": "n = 0", "note": "By formal charges, its ions' shifts give a polarisation in µC/cm² of 8.6 in r²SCAN+rVV10, 13.5 in PBEsol and 0 in the LDA. Its own record lists a doubt.", "r²SCAN+rVV10": 1.5, "PBEsol": 3.1, "LDA": 1.5}, {"member": "n = 1 in 8 formula units, Sr₈Ti₇HfO₂₄", "note": "By formal charges, its ions' shifts give a polarisation in µC/cm² of 14.1 in r²SCAN+rVV10, 16.9 in PBEsol and 12.5 in the LDA. Its own record lists a doubt.", "r²SCAN+rVV10": 9.0, "PBEsol": 10.7, "LDA": 7.8}, {"member": "n = 1 in 4 formula units, Sr₄Ti₃HfO₁₂", "note": "By formal charges, its ions' shifts give a polarisation in µC/cm² of 9.8 in r²SCAN+rVV10, 13 in PBEsol and 8.4 in the LDA. Its own record lists a doubt.", "r²SCAN+rVV10": 4.8, "PBEsol": 10.3, "LDA": 4.7}], "agreement": {"margin": 0.3, "all methods": {"on_each_member's_sign": {"agree": 3, "disagree": 0}, "on_each_pair's_order": {"agree": 3, "disagree": 0}}, "PBEsol against r²SCAN+rVV10": {"on_each_member's_sign": {"agree": 3, "disagree": 0}, "on_each_pair's_order": {"agree": 3, "disagree": 0}, "mean_difference": 2.93, "mean_absolute_difference_as_percent_of_the_mean_size": 57.5, "mean_absolute_difference_in_changes_between_members_as_percent_of_their_mean_size": 52.0}, "LDA against r²SCAN+rVV10": {"on_each_member's_sign": {"agree": 3, "disagree": 0}, "on_each_pair's_order": {"agree": 3, "disagree": 0}, "mean_difference": -0.433, "mean_absolute_difference_as_percent_of_the_mean_size": 8.5, "mean_absolute_difference_in_changes_between_members_as_percent_of_their_mean_size": 16.0}}}, {"quantity": "the permittivity between fields of ±1 MV/cm along the most polarisable axis", "methods_and_checks": [{"for": ["n = 0"], "about": "DFT in VASP at 0 K, in small ordered cells, from structures that the learned potential PET-MAD proposed. Each functional has its own relaxations. Of the checks against measurements that bear on such cells, r²SCAN+rVV10 passed none and missed 1, as the members' records say."}, {"for": ["n = 1 in 8 formula units, Sr₈Ti₇HfO₂₄", "n = 1 in 4 formula units, Sr₄Ti₃HfO₁₂"], "about": "DFT in VASP at 0 K, in small ordered cells, from structures that the learned potential PET-MAD proposed. Each functional has its own relaxations. Of the checks against measurements that bear on such cells, r²SCAN+rVV10 passed none and missed 1, as the members' records say. A doped cell is one arrangement in one shape of cell, either of which can decide the sign of a change."}], "members": [{"member": "n = 0", "note": "The field switches it in r²SCAN+rVV10 and PBEsol. Its own record lists a doubt.", "r²SCAN+rVV10": 239.0, "PBEsol": 267.0, "LDA": 195.0}, {"member": "n = 1 in 8 formula units, Sr₈Ti₇HfO₂₄", "note": "The field switches it in every functional. Its own record lists a doubt.", "r²SCAN+rVV10": 225.0, "PBEsol": 241.0, "LDA": 208.0}, {"member": "n = 1 in 4 formula units, Sr₄Ti₃HfO₁₂", "note": "The field switches it in every functional. Its own record lists a doubt.", "r²SCAN+rVV10": 152.0, "PBEsol": 171.0, "LDA": 139.0}], "agreement": {"margin": 6.2, "all methods": {"on_each_member's_sign": {"agree": 3, "disagree": 0}, "on_each_pair's_order": {"agree": 2, "disagree": 1}}, "PBEsol against r²SCAN+rVV10": {"on_each_member's_sign": {"agree": 3, "disagree": 0}, "on_each_pair's_order": {"agree": 3, "disagree": 0}, "mean_difference": 21.0, "mean_absolute_difference_as_percent_of_the_mean_size": 10.2, "mean_absolute_difference_in_changes_between_members_as_percent_of_their_mean_size": 13.8}, "LDA against r²SCAN+rVV10": {"on_each_member's_sign": {"agree": 3, "disagree": 0}, "on_each_pair's_order": {"agree": 2, "disagree": 1}, "mean_difference": -24.7, "mean_absolute_difference_as_percent_of_the_mean_size": 12.0, "mean_absolute_difference_in_changes_between_members_as_percent_of_their_mean_size": 35.6}}}, {"quantity": "the gap, in eV", "methods_and_checks": [{"for": ["n = 0"], "about": "DFT in VASP at 0 K, in small ordered cells, from structures that the learned potential PET-MAD proposed. Each functional has its own relaxations, but for the hybrids and any G₀W₀, which are on the r²SCAN+rVV10 structures. Of the checks against measurements that bear on such cells, HSE06 passed 1 and missed none, as the members' records say."}, {"for": ["n = 1 in 8 formula units, Sr₈Ti₇HfO₂₄", "n = 1 in 4 formula units, Sr₄Ti₃HfO₁₂"], "about": "DFT in VASP at 0 K, in small ordered cells, from structures that the learned potential PET-MAD proposed. Each functional has its own relaxations, but for the hybrids and any G₀W₀, which are on the r²SCAN+rVV10 structures. Of the checks against measurements that bear on such cells, HSE06 passed 1 and missed none, as the members' records say. A doped cell is one arrangement in one shape of cell, either of which can decide the sign of a change."}], "members": [{"member": "n = 0", "note": "Its own record lists a doubt.", "r²SCAN+rVV10": 2.38, "PBEsol": 2.12, "LDA": 1.98, "HSE06": 3.49, "dielectric-dependent hybrid": 3.42}, {"member": "n = 1 in 8 formula units, Sr₈Ti₇HfO₂₄", "note": "Its own record lists a doubt.", "r²SCAN+rVV10": 2.61, "PBEsol": 2.28, "LDA": 2.16, "HSE06": 3.74, "dielectric-dependent hybrid": 3.77}, {"member": "n = 1 in 4 formula units, Sr₄Ti₃HfO₁₂", "note": "Its own record lists a doubt.", "r²SCAN+rVV10": 2.51, "PBEsol": 2.23, "LDA": 2.09, "HSE06": 3.64, "dielectric-dependent hybrid": 3.74}], "agreement": {"margin": 0.02, "all methods": {"on_each_member's_sign": {"agree": 3, "disagree": 0}, "on_each_pair's_order": {"agree": 3, "disagree": 0}}, "PBEsol against r²SCAN+rVV10": {"on_each_member's_sign": {"agree": 3, "disagree": 0}, "on_each_pair's_order": {"agree": 3, "disagree": 0}, "mean_difference": -0.29, "mean_absolute_difference_as_percent_of_the_mean_size": 11.6, "mean_absolute_difference_in_changes_between_members_as_percent_of_their_mean_size": 30.4}, "LDA against r²SCAN+rVV10": {"on_each_member's_sign": {"agree": 3, "disagree": 0}, "on_each_pair's_order": {"agree": 3, "disagree": 0}, "mean_difference": -0.423, "mean_absolute_difference_as_percent_of_the_mean_size": 16.9, "mean_absolute_difference_in_changes_between_members_as_percent_of_their_mean_size": 21.7}, "HSE06 against r²SCAN+rVV10": {"on_each_member's_sign": {"agree": 3, "disagree": 0}, "on_each_pair's_order": {"agree": 3, "disagree": 0}, "mean_difference": 1.12, "mean_absolute_difference_as_percent_of_the_mean_size": 44.9, "mean_absolute_difference_in_changes_between_members_as_percent_of_their_mean_size": 8.7}, "dielectric-dependent hybrid against r²SCAN+rVV10": {"on_each_member's_sign": {"agree": 3, "disagree": 0}, "on_each_pair's_order": {"agree": 3, "disagree": 0}, "mean_difference": 1.14, "mean_absolute_difference_as_percent_of_the_mean_size": 45.7, "mean_absolute_difference_in_changes_between_members_as_percent_of_their_mean_size": 82.6}}}]}